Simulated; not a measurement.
{"material": "amorphous Zr₅₀Ti₃₃W₁₇ oxide", "nominal_atomic_percent": {"O": 68.45, "Ti": 10.41, "W": 5.36, "Zr": 15.77}, "how_its_cells_were_made": "The learned potential PET-MAD-S 1.6 cooled 6 melts of about 102 atoms (starting temperature 3300 to 4100 K) at 73 to 91 K/ps, with its pressure corrected to DFT's, to 45% of their starting temperature, and then to 300 K in a few ps. VASP, in r²SCAN+rVV10 without spin, then relaxed each glass's atoms and volume at 0 K. Springs kept the hot anions from pairing. So fast a quench leaves more disorder than a real glass has, and the composition may really crystallise or unmix.", "cell": "Number 6 of 6. One cell's values scatter about the glass's.", "atoms_in_the_cell": {"O": 70, "Ti": 10, "W": 6, "Zr": 16}, "structure": {"method": "A learned potential's quench, last relaxed in r²SCAN+rVV10 by our DFT code.", "cubic_cell_side_angstrom": 10.798, "positions_angstrom": {"O": [[5.77, 8.49, 6.73], [10.7, 4.35, 4.4], [1.14, 4.01, 6.74], [0.67, 6.45, 10.39], [10.2, 0.4, 9.05], [9.65, 1.97, 7.01], [4.6, 9.59, 4.09], [4.49, 4.84, 4.47], [2.18, 5.64, 3.83], [2.03, 10.49, 3.63], [1.95, 6.79, 6.86], [8.25, 1.66, 1.83], [7.32, 5.16, 4.56], [2.41, 3.38, 4.45], [9.11, 4.32, 6.64], [2.06, 1.17, 7.96], [2.94, 9.31, 6.1], [4.95, 10.03, 1.3], [9.51, 6.69, 3.3], [10.59, 1.12, 0.91], [6.51, 1.3, 0.11], [1.8, 0.32, 10.41], [8.78, 2.64, 4.24], [1.53, 2.29, 2.5], [5.6, 7.13, 3.36], [3.03, 5.31, 9.14], [10.22, 3.93, 2.01], [2.93, 7.6, 0.06], [8.03, 9.05, 2.83], [4.05, 1.3, 3.37], [8.27, 7.09, 9.25], [8.91, 9.58, 0.13], [3.6, 7.24, 5.0], [10.49, 7.33, 8.14], [10.08, 6.48, 5.96], [0.3, 8.25, 1.51], [9.17, 6.35, 0.53], [5.18, 0.76, 7.15], [4.14, 10.46, 9.67], [7.81, 1.05, 8.6], [0.33, 9.86, 7.04], [7.74, 0.37, 5.37], [4.15, 5.47, 1.66], [9.57, 8.97, 5.36], [6.48, 0.4, 3.2], [3.87, 3.63, 6.89], [4.65, 5.89, 6.9], [2.99, 7.81, 2.68], [6.17, 7.77, 0.9], [8.76, 2.95, 10.36], [5.99, 2.6, 5.12], [5.74, 6.69, 9.33], [4.55, 2.46, 9.05], [3.39, 1.77, 0.88], [5.69, 2.83, 1.99], [1.35, 5.28, 1.51], [7.62, 4.72, 1.68], [6.36, 9.37, 9.35], [9.82, 0.1, 3.48], [7.52, 6.46, 6.99], [0.67, 1.59, 5.13], [6.66, 3.86, 7.72], [1.03, 8.23, 4.49], [0.96, 8.88, 9.49], [9.56, 4.83, 8.94], [6.25, 4.34, 10.38], [3.64, 8.15, 8.49], [3.34, 1.2, 5.65], [1.07, 3.16, 10.4], [8.36, 9.17, 7.75]], "Ti": [[1.04, 10.58, 8.72], [0.17, 8.15, 6.18], [6.95, 8.11, 8.16], [7.0, 3.15, 0.86], [10.61, 3.2, 5.93], [3.62, 1.9, 7.53], [4.88, 1.18, 1.68], [1.72, 7.11, 1.29], [1.14, 4.2, 3.05], [4.17, 7.76, 6.78]], "W": [[4.09, 6.15, 3.24], [2.26, 1.56, 4.23], [1.47, 1.74, 0.59], [8.34, 1.04, 3.58], [2.84, 8.98, 4.35], [9.19, 6.05, 7.49]], "Zr": [[4.66, 8.69, 10.36], [10.42, 4.72, 0.18], [9.88, 8.59, 3.28], [4.82, 4.65, 8.8], [5.44, 0.79, 5.05], [9.18, 10.7, 6.9], [8.82, 0.75, 10.67], [8.42, 3.04, 8.29], [5.74, 0.62, 9.12], [2.71, 5.11, 5.89], [1.97, 7.01, 8.91], [9.96, 8.04, 10.24], [6.11, 9.0, 2.61], [7.1, 6.21, 0.09], [8.84, 4.87, 3.39], [6.06, 4.46, 5.81]]}}, "density": {"method": "The volume that VASP's r²SCAN+rVV10 gave after the learned potential's quench.", "known_error": "It was 4% from the measured density (root mean square) in 45 oxide glasses and dense films.", "g_per_cm3": 5.49}, "thermal_conductivity": {"method": "Calculated by the harmonic theory of Allen and Feldman, in r²SCAN+rVV10 without spin, by our plane-wave PAW DFT code. That relaxed the cell's atoms again at its volume, to 0.003 eV/Å, and found its force constants by perturbation theory, at 500 eV and Γ. They were interpolated to 4×4×4 wavevectors, with the long-ranged forces of the Born charges. A mode's diffusivity sums its couplings to the others by the heat flux, and we gave that sum's delta function a Gaussian's standard deviation of 1.1 meV, which is four spacings of the lower half of the modes. The modes have Bose–Einstein statistics, and the structure is frozen at every temperature. Anharmonicity, the long free paths of sound waves, any electrons' heat and a film's interfaces are left out.", "known_error": "It usually reads low, and it failed its check on films. For about 55 bulk oxide glasses at room temperature, it gave a median 0.8 of the measured value, and 0.65 to 1.1 for eight in ten. About a quarter of those were measured as diffusivities, which we multiplied by our own heat capacities. For 19 oxide and nitride films the median was 0.8 too, but that range was 0.5 to 1.6, and it predicted the changes between one laboratory's films no better than assuming none. In–Zn and In–Ga–Zn oxides read 0.45 to 0.75, and no oxide of Hf or Zr could be checked. Other temperatures are nearly unchecked, and the cold values can be much lower still, as Si₃N₄'s was at 100 K.", "cautions": ["Some of these results are doubtful; see the notes after them."], "at_300_k_w_per_m_k": 0.946, "along_x_y_and_z_at_300_k_w_per_m_k": [0.953, 0.975, 0.911], "by_temperature_w_per_m_k": {"100 K": 0.447, "150 K": 0.634, "200 K": 0.772, "250 K": 0.873, "300 K": 0.946, "400 K": 1.04, "500 K": 1.09, "600 K": 1.13}, "notes_on_the_results": {"cautions": ["In this cell, some interpolated modes away from Γ are imaginary, and are left out."]}}, "dielectric_response": {"method": "Perturbation theory in r²SCAN+rVV10 by our DFT code, on a shifted 2×2×2 mesh, with the ions' part from the harmonic modes at Γ. One soft mode can dominate that part in a cell.", "known_error": "These weren't themselves checked against measurements. In 356 oxide cells both constants were a median 2% above those of a method in VASP, whose static constant erred by about 25% against measured oxides. That one was 1.6 to 1.8 times too high for five of nine films with much La or Zr, and only 0.4 to 0.6 of the four highest measured constants, those of Nb₂O₅, SrTa₂O₆, LaLuO₃ and a bismuth borate.", "electronic_dielectric_constant": 4.94, "static_dielectric_constant": 25.4, "mean_born_charges_e": {"O": -2.52, "Ti": 5.14, "W": 6.33, "Zr": 5.44}}, "run_times": ["r²SCAN+rVV10 relaxation, perturbation theory with a field and Allen–Feldman sums in our DFT code (102 atoms): 653 s on 16 vCPUs (AMD EPYC)."]}